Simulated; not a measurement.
{"series": "Responses to fields and strains: HfO2, in a cell of 32 formula units, as a film at -3% strain", "what_changes": "the film's plane", "about": "These values are gathered from the members' own records, and the series may have further members that aren't given here. A pair of members is compared in the methods that have both. The methods disagree on it if two put it in opposite orders, each by more than any stated margin, and it's otherwise too close to tell if one is within that margin. Signs are counted likewise. A percentage is null where the mean size is within the margin. Agreement between methods doesn't show that they're right.", "quantities": [{"quantity": "the polar phase's static permittivity normal to the film", "methods_and_checks": ["DFT, for one domain at 0 K, from structures that the learned potential PET-MAD proposed. Each functional has its own relaxations. Against measurements, the static permittivity of stress-free cells in r²SCAN+rVV10 had errors of −31 to +145% (8 values) in HfO2 and its alloys and −11 to +27% (6 values) in ZrO2 and its alloys."], "members": [{"member": "(001)", "r²SCAN+rVV10": 20.3, "r²SCAN": 20.7, "PBEsol": 21.1, "LDA": 20.1}, {"member": "(111)", "r²SCAN+rVV10": 21.6, "r²SCAN": 22.3, "PBEsol": 23.0, "LDA": 21.7}, {"member": "(011)", "r²SCAN+rVV10": 21.8, "r²SCAN": 22.4, "PBEsol": 23.1, "LDA": 21.9}, {"member": "(101)", "r²SCAN+rVV10": 21.5, "r²SCAN": 22.3, "PBEsol": 22.6, "LDA": 21.1}], "agreement": {"margin": 0.2, "all methods": {"on_each_member's_sign": {"agree": 4, "disagree": 0}, "on_each_pair's_order": {"agree": 3, "disagree": 0, "too_close_to_tell": 3}}, "r²SCAN against r²SCAN+rVV10": {"on_each_member's_sign": {"agree": 4, "disagree": 0}, "on_each_pair's_order": {"agree": 3, "disagree": 0, "too_close_to_tell": 3}, "mean_difference": 0.625, "mean_absolute_difference_as_percent_of_the_mean_size": 2.9, "mean_absolute_difference_in_changes_between_members_as_percent_of_their_mean_size": 28.3}, "PBEsol against r²SCAN+rVV10": {"on_each_member's_sign": {"agree": 4, "disagree": 0}, "on_each_pair's_order": {"agree": 4, "disagree": 0, "too_close_to_tell": 2}, "mean_difference": 1.15, "mean_absolute_difference_as_percent_of_the_mean_size": 5.4, "mean_absolute_difference_in_changes_between_members_as_percent_of_their_mean_size": 43.5}, "LDA against r²SCAN+rVV10": {"on_each_member's_sign": {"agree": 4, "disagree": 0}, "on_each_pair's_order": {"agree": 4, "disagree": 0, "too_close_to_tell": 2}, "mean_difference": -0.1, "mean_absolute_difference_as_percent_of_the_mean_size": 0.9, "mean_absolute_difference_in_changes_between_members_as_percent_of_their_mean_size": 39.1}}}, {"quantity": "the polar phase's e33, in C/m²", "methods_and_checks": ["DFT, for one domain at 0 K, from structures that the learned potential PET-MAD proposed. Each functional has its own relaxations. Signs are for an axis along the polarisation, as counted from the fluorite structure. This quantity wasn't checked against measurements in HfO2 or ZrO2."], "members": [{"member": "(001)", "r²SCAN+rVV10": -0.51, "r²SCAN": -0.32, "PBEsol": -0.43, "LDA": -0.62}, {"member": "(111)", "r²SCAN+rVV10": -2.07, "r²SCAN": -1.83, "PBEsol": -1.98, "LDA": -2.23}, {"member": "(011)", "r²SCAN+rVV10": -1.61, "r²SCAN": -1.34, "PBEsol": -1.51, "LDA": -1.79}, {"member": "(101)", "r²SCAN+rVV10": -1.86, "r²SCAN": -1.73, "PBEsol": -1.79, "LDA": -1.96}], "agreement": {"margin": 0.015, "all methods": {"on_each_member's_sign": {"agree": 4, "disagree": 0}, "on_each_pair's_order": {"agree": 6, "disagree": 0}}, "r²SCAN against r²SCAN+rVV10": {"on_each_member's_sign": {"agree": 4, "disagree": 0}, "on_each_pair's_order": {"agree": 6, "disagree": 0}, "mean_difference": 0.207, "mean_absolute_difference_as_percent_of_the_mean_size": 13.7, "mean_absolute_difference_in_changes_between_members_as_percent_of_their_mean_size": 9.5}, "PBEsol against r²SCAN+rVV10": {"on_each_member's_sign": {"agree": 4, "disagree": 0}, "on_each_pair's_order": {"agree": 6, "disagree": 0}, "mean_difference": 0.085, "mean_absolute_difference_as_percent_of_the_mean_size": 5.6, "mean_absolute_difference_in_changes_between_members_as_percent_of_their_mean_size": 2.0}, "LDA against r²SCAN+rVV10": {"on_each_member's_sign": {"agree": 4, "disagree": 0}, "on_each_pair's_order": {"agree": 6, "disagree": 0}, "mean_difference": -0.137, "mean_absolute_difference_as_percent_of_the_mean_size": 9.1, "mean_absolute_difference_in_changes_between_members_as_percent_of_their_mean_size": 5.9}}}, {"quantity": "the polar phase's d33 with its plane clamped, in pm/V", "methods_and_checks": ["DFT, for one domain at 0 K, from structures that the learned potential PET-MAD proposed. Each functional has its own relaxations. Signs are for an axis along the polarisation, as counted from the fluorite structure. This quantity wasn't checked against measurements in HfO2 or ZrO2."], "members": [{"member": "(001)", "r²SCAN+rVV10": -1.11, "r²SCAN": -0.7, "PBEsol": -0.98, "LDA": -1.35}, {"member": "(111)", "r²SCAN+rVV10": -3.03, "r²SCAN": -3.32, "PBEsol": -3.1, "LDA": -2.71}, {"member": "(011)", "r²SCAN+rVV10": -0.36, "r²SCAN": 0.01, "PBEsol": -0.09, "LDA": -0.45}, {"member": "(101)", "r²SCAN+rVV10": -6.09, "r²SCAN": -7.41, "PBEsol": -6.35, "LDA": -5.16}], "agreement": {"margin": 0.05, "all methods": {"on_each_member's_sign": {"agree": 3, "disagree": 0, "too_close_to_tell": 1}, "on_each_pair's_order": {"agree": 6, "disagree": 0}}, "r²SCAN against r²SCAN+rVV10": {"on_each_member's_sign": {"agree": 3, "disagree": 0, "too_close_to_tell": 1}, "on_each_pair's_order": {"agree": 6, "disagree": 0}, "mean_difference": -0.208, "mean_absolute_difference_as_percent_of_the_mean_size": 22.6, "mean_absolute_difference_in_changes_between_members_as_percent_of_their_mean_size": 30.6}, "PBEsol against r²SCAN+rVV10": {"on_each_member's_sign": {"agree": 4, "disagree": 0}, "on_each_pair's_order": {"agree": 6, "disagree": 0}, "mean_difference": 0.0175, "mean_absolute_difference_as_percent_of_the_mean_size": 6.9, "mean_absolute_difference_in_changes_between_members_as_percent_of_their_mean_size": 9.4}, "LDA against r²SCAN+rVV10": {"on_each_member's_sign": {"agree": 4, "disagree": 0}, "on_each_pair's_order": {"agree": 6, "disagree": 0}, "mean_difference": 0.23, "mean_absolute_difference_as_percent_of_the_mean_size": 14.9, "mean_absolute_difference_in_changes_between_members_as_percent_of_their_mean_size": 20.5}}}, {"quantity": "the monoclinic phase's static permittivity normal to the film, with its long axis (when stress-free) at about 45° to the film's normal, its twofold axis in the film's plane and the normal within its acute angle", "methods_and_checks": ["DFT, for one domain at 0 K, from structures that the learned potential PET-MAD proposed. Each functional has its own relaxations. Against measurements, the static permittivity of stress-free cells in r²SCAN+rVV10 had errors of −31 to +145% (8 values) in HfO2 and its alloys and −11 to +27% (6 values) in ZrO2 and its alloys."], "members": [{"member": "(011)", "r²SCAN+rVV10": 16.6, "r²SCAN": 16.9, "PBEsol": 17.6, "LDA": 16.9}, {"member": "(101)", "note": "In every method the monoclinic cell lies 31 to 34% of the way from the pure phase to the tetragonal phase, so its permittivity can be far from an undistorted one's.", "r²SCAN+rVV10": 19.2, "r²SCAN": 19.6, "PBEsol": 20.1, "LDA": 19.1}], "agreement": {"margin": 0.2, "all methods": {"on_each_member's_sign": {"agree": 2, "disagree": 0}, "on_each_pair's_order": {"agree": 1, "disagree": 0}}, "r²SCAN against r²SCAN+rVV10": {"on_each_member's_sign": {"agree": 2, "disagree": 0}, "on_each_pair's_order": {"agree": 1, "disagree": 0}, "mean_difference": 0.35, "mean_absolute_difference_as_percent_of_the_mean_size": 2.0, "mean_absolute_difference_in_changes_between_members_as_percent_of_their_mean_size": 3.8}, "PBEsol against r²SCAN+rVV10": {"on_each_member's_sign": {"agree": 2, "disagree": 0}, "on_each_pair's_order": {"agree": 1, "disagree": 0}, "mean_difference": 0.95, "mean_absolute_difference_as_percent_of_the_mean_size": 5.3, "mean_absolute_difference_in_changes_between_members_as_percent_of_their_mean_size": 3.8}, "LDA against r²SCAN+rVV10": {"on_each_member's_sign": {"agree": 2, "disagree": 0}, "on_each_pair's_order": {"agree": 1, "disagree": 0}, "mean_difference": 0.1, "mean_absolute_difference_as_percent_of_the_mean_size": 1.1, "mean_absolute_difference_in_changes_between_members_as_percent_of_their_mean_size": 15.4}}}]}